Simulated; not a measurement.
{"formula": "LaRhTe", "space_group": "F-43m", "property": "electronic permittivity and Born charges", "method": {"name": "HSE06 perturbation theory, with the ions held, on the structure from r²SCAN+rVV10", "program": "dft", "known_error": "In our tests of HSE06 on 19 crystals without moments, the electronic permittivity was typically 2% from the measured one, and at worst 35% too low."}, "notes": ["The indices and the reflectance, at normal incidence, hold well below the gap and above the vibrations, and the polarisability is by Clausius and Mossotti's relation.", "The structure's stability wasn't tested in HSE06.", "The values leave out spin–orbit coupling.", "The remaining notes are on the crystal's structure and ground state.", "Without spin–orbit coupling, a narrow gap in r²SCAN+rVV10 of a compound of Sb, Te, Hg or Tl can be too wide as well as too narrow."], "caution": "Some of these results are doubtful; see the notes after them.", "values": {"electronic_permittivity": 13.0, "refractive_index": 3.61, "principal_refractive_indices": [3.606, 3.606, 3.606], "birefringence": 0.0, "reflectance_below_the_gap": 0.32, "electronic_polarisability_Å3_per_formula_unit": 14.4, "electronic_permittivity_tensor": [[13.0, 0, 0], [0, 13.0, 0], [0, 0, 13.0]], "born_charges_e": [{"site": "La", "mean": 3.02}, {"site": "Rh", "mean": -2.64}, {"site": "Te", "mean": -0.38}]}, "structure": {"cell": {"a": 6.71}, "sites": [["La", "4a", 0, 0, 0], ["Rh", "4c", 0.25, 0.25, 0.25], ["Te", "4b", 0.5, 0.5, 0.5]], "relaxed_in": "r²SCAN+rVV10", "starting_structure": "a calculated one from the Alexandria database"}, "ground_state": {"method": "r²SCAN+rVV10", "program": "dft", "energy_above_hull_meV_per_atom": 40, "magnetic_order": "none"}, "notes_on_the_results": {"notes": ["Where the gap without exact exchange is narrow or closed, as it is here, HSE06's electronic permittivity can be far off.", "The remaining notes are on the crystal's structure and ground state.", "Another structure of this formula, one from Alexandria in space group P-6m2, lies 18 meV per atom below the crystal."]}, "run_times": {"this_property": ["HSE06 single point (3 atoms, 5×5×5 k-mesh): 13 s on 16 vCPUs (Intel Xeon).", "HSE06 DFPT permittivity and Born charges with their ground state (3 atoms, 5×5×5 k-mesh, 8×8×8 non-uniform k-mesh for the field's response in a reduced basis, 3×3×3 k-mesh for the exact exchange in that response): 2.1 min on 16 vCPUs (Intel Xeon).", "Together these used 37 vCPU-minutes."]}}